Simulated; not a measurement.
{"formula": "CuInSn", "space_group": "C2/m", "property": "relaxed structure and formation energy", "method": {"name": "r²SCAN", "program": "dft", "known_error": "On alloys and other crystals with few anions or none in our tests, it missed measured formation enthalpies by 0.05 eV per atom and volumes by 1.5% on average. Its competing phases and elements may have used any of our builds. Put on one zero, their energies agreed within 0.13 meV per atom in nine of ten, but about one magnetic run in fifty ended in another state."}, "notes": ["A learned potential took the relaxation's first steps, and DFT finished it. No distortion of lower symmetry was looked for, except any that an order of spins or orbitals brings, so the crystal may be unstable against one.", "The values with spin–orbit coupling rest on a further run, with no atom moved. All the others leave it out.", "The hull is built from a list of measured and predicted phases of these elements, in the same method. Most of those were relaxed by a learned potential and then loosely by DFT, which in a few left the potential's cell as it was.", "In our tests the cohesive energies of 22 transition metals missed by 0.4 eV per atom on average, and a compound carries its elements' errors in proportion.", "The states at the Fermi level are averaged over about 0.1 eV.", "The formation energy is relative to fcc Cu, tetragonal In and grey Sn.", "r²SCAN puts grey tin, the reference for Sn, about 0.1 eV per atom too far below white tin, the metal (against the real difference in Mehl et al., arXiv:2010.07168). So a metal's formation energy can be about 0.1 eV too high for each Sn atom, as our fit to measured intermetallics also finds, with a wide scatter. That changes its energy above the hull only where elemental Sn is a competing phase."], "caution": "Some of these results are doubtful; see the notes after them.", "values": {"formation_energy_eV_per_atom": 0.046, "energy_above_hull_meV_per_atom": 87, "cohesive_energy_eV_per_atom": 3.14, "band_gap_eV": 0.0, "states_at_fermi_level_per_eV_per_atom": 0.37, "unenhanced_sommerfeld_coefficient_mJ_per_K2_per_mol_of_atoms": 0.88, "density_g_per_cm3": 7.78, "volume_Å3_per_atom": 21.15, "magnetic_order": "none", "formation_energy_with_spin_orbit_eV_per_atom": 0.048, "band_gap_with_spin_orbit_eV": 0.0, "states_at_fermi_level_with_spin_orbit_per_eV_per_atom": 0.37, "dimensions_of_bonding": 3, "is_polar": false, "nearest_neighbours_Å": {"Cu–Cu": 2.54, "Cu–Sn": 2.65, "Cu–In": 2.75}, "neighbours": {"Cu": "2 Cu at 2.54 Å, 4 Sn (1 at 2.65, 1 at 2.75 and 2 at 2.79 Å) and 3 In (1 at 2.75 and 2 at 2.82 Å)", "In": "3 Cu (1 at 2.75 and 2 at 2.82 Å), 2 In at 3.00 and 3.08 Å and 7 Sn at 3.37 to 3.61 Å", "Sn": "4 Cu (1 at 2.65, 1 at 2.75 and 2 at 2.79 Å), 2 Sn at 3.34 Å and 7 In at 3.37 to 3.61 Å"}, "lowest_mixture_of_other_formulas": [{"formula": "CuIn", "space_group": "P6/mmm", "share_of_atoms": 0.667, "formation_energy_eV_per_atom": -0.061, "structure_is_from": "Alexandria"}, {"formula": "Sn", "share_of_atoms": 0.333}], "energy_above_that_mixture_meV_per_atom": 87}, "structure": {"cell": {"a": 12.435, "b": 4.126, "c": 5.101, "beta": 104.15}, "sites": [["Cu", "4i", 0.2278, 0, 0.3516], ["In", "4i", 0.4314, 0, 0.7143], ["Sn", "4i", 0.1544, 0, 0.8187]], "relaxed_in": "r²SCAN", "before_relaxation": {"source": "a calculated one from the Alexandria database", "space_group": "C2/m", "cell": {"a": 12.513, "b": 4.127, "c": 5.224, "beta": 103.42}, "sites": [["Cu", "4i", 0.2294, 0, 0.3507], ["In", "4i", 0.4305, 0, 0.7175], ["Sn", "4i", 0.1518, 0, 0.8214]]}}, "notes_on_the_results": {"notes": ["Another structure of this formula, one from Alexandria in space group F-43m, lies 61 meV per atom below the crystal. That structure has a formation energy of −0.015 eV per atom and 21.3 Å³ per atom, and is listed with 3 atoms in its primitive cell. On its own mesh of k-points, that structure's gap is zero in r²SCAN.", "No lower state came from starting with parallel spins."]}, "run_times": {"relaxation_and_ground_state": ["The learned potential PET-MAD, first guess at the structure, which DFT may not use (6 atoms): 9 s on 4 vCPUs (Intel Xeon).", "r²SCAN single point, 5 runs (6 atoms): from 16 s (280 k-points, light settings) to 42 s (720 k-points) on 4 vCPUs (Intel Xeon), summing to 2.1 min.", "r²SCAN relaxation, 2 runs (6 atoms): 6 s (324 k-points, 7 steps) and 25 s (720 k-points, 6 steps) on 16 vCPUs.", "r²SCAN single point with band energies (6 atoms, 384 k-points, bands at 432 k-points): 13 s on 16 vCPUs (Intel Xeon).", "r²SCAN single point with density of states (6 atoms, 162 k-points, 1,296-point k-mesh for the density of states): 13 s on 16 vCPUs (Intel Xeon).", "r²SCAN+SOC single point with density of states (6 atoms, 162 k-points, 1,296-point k-mesh for the density of states): 58 s on 16 vCPUs (Intel Xeon).", "Together these used 40 vCPU-minutes."]}}